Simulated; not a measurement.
{"formula": "InTa3O9", "space_group": "P2_1/m", "property": "refractive index and optical absorption", "method": {"name": "r²SCAN by independent particles, moved to HSE06's gap, without excitons, local fields, phonons or spin–orbit coupling", "program": "dft", "known_error": "In our tests on 54 crystals with direct gaps over 1.2 eV, it missed the refractive index measured below the gap by 3% on average, while Abbe numbers were about a quarter too high, and absorption near the edge was often only half the measured."}, "notes": ["The onsets share the error of HSE06's gap. In our tests on 35 oxides of early transition metals to which it gave over 4 eV, HSE06's gap was always wider than the measured one, mostly an edge of absorption, by 1.0 eV on average.", "Coordinates of k are in the reciprocal axes of the conventional cell.", "The remaining notes are on the crystal's structure and ground state.", "In a wide-gap oxide of Ti, V, Nb, Ta, Mo or W, the gap in r²SCAN is typically 0 to 15% below the measured edge of absorption, by our tests."], "caution": "The crystal's structure or ground state is in some doubt; see the notes after the results.", "values": {"refractive_index_at_long_wavelengths": 2.17, "electronic_permittivity": 4.7, "refractive_index_at_589_nm": 2.23, "refractive_index_at_589_nm_by_polarisation": {"at 19° from c": 2.19, "at 21° from a": 2.24, "along b": 2.25}, "birefringence_at_long_wavelengths": 0.051, "birefringence_at_589_nm": 0.062, "abbe_number": 27, "onset_of_direct_absorption_at_1_per_μm_eV": 4.85, "onset_above_band_gap_eV": 0.35, "onset_of_direct_absorption_at_10_per_μm_eV": 5.07, "direct_absorption_at_589_nm_per_μm": 0, "efficiency_of_an_ideal_solar_cell_0.5_μm_thick_by_direct_absorption_percent": 0.0}, "structure": {"cell": {"a": 5.126, "b": 7.393, "c": 8.279, "beta": 91.99}, "sites": [["In", "2e", 0.0268, 0.25, 0.4411], ["Ta", "2a", 0, 0, 0], ["Ta", "4f", 0.474, 0.0078, 0.6964], ["O", "2e", 0.1083, 0.25, 0.9766], ["O", "2e", 0.3244, 0.25, 0.6502], ["O", "2e", 0.3955, 0.25, 0.3177], ["O", "4f", 0.15, 0.5691, 0.7854], ["O", "4f", 0.2552, 0.5527, 0.4718], ["O", "4f", 0.3287, 0.5601, 0.1204]], "relaxed_in": "r²SCAN", "starting_structure": "a calculated one from the Materials Project"}, "ground_state": {"method": "r²SCAN", "program": "dft", "energy_above_hull_meV_per_atom": 55, "magnetic_order": "none"}, "notes_on_the_results": {"notes": ["Every transition is moved up by 1.01 eV, which makes the least direct gap 4.57 eV, as in HSE06. The band gap in HSE06 is 4.50 eV, and without phonons nothing is absorbed between the two.", "The transition across r²SCAN's least direct gap, at the zone-boundary point k = (0.5, 0, −0.5), is weak: its Kane energy 2|p|²/m is 0.02 eV, as a mean over polarisations. The first transition at that point whose mean Kane energy is 1 eV or more lies 0.84 eV higher.", "The polarisations' onsets lie close together: their spread, from where one reaches 1 per μm to where all do, is 0.03 eV.", "Up to 12 eV, the mean ε₂, smoothed, has peaks of 7.5 at 6.5 eV and 4.5 at 11.5 eV.", "The remaining notes are on the crystal's structure and ground state.", "Learned potentials relaxed some other structures of this formula and put them higher, and DFT didn't calculate them, so one may still be lower."]}, "run_times": {"this_property": ["HSE06 single point with band energies (26 atoms, 24 k-points, bands at 5 k-points): 44 s on 16 vCPUs (AMD EPYC).", "r²SCAN single point with independent-particle optics, 2 runs (26 atoms, 60 k-points): 27 s (1 k-point for the optics, 73 empty bands) and 11 min (101 empty bands) on 4 vCPUs (AMD EPYC).", "Together these used 56 vCPU-minutes."]}}